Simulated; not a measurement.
{"formula": "Zr3ZnIn", "space_group": "P2_1/m", "property": "relaxed structure and formation energy", "method": {"name": "r²SCAN", "program": "dft", "known_error": "On alloys and other crystals with few anions or none in our tests, it missed measured formation enthalpies by 0.05 eV per atom and volumes by 1.5% on average. Its competing phases and elements may have used any of our builds. Put on one zero, their energies agreed within 0.13 meV per atom in nine of ten, but about one magnetic run in fifty ended in another state."}, "notes": ["A learned potential took the relaxation's first steps, and DFT finished it. No distortion of lower symmetry was looked for, except any that an order of spins or orbitals brings, so the crystal may be unstable against one.", "The hull is built from a list of measured and predicted phases of these elements, in the same method. Most of those were relaxed by a learned potential and then loosely by DFT, which in a few left the potential's cell as it was.", "In our tests the cohesive energies of 22 transition metals missed by 0.4 eV per atom on average, and a compound carries its elements' errors in proportion.", "The states at the Fermi level are averaged over about 0.1 eV.", "A label such as Zr1 counts that element's sites, in the structure's order.", "The formation energy is relative to ω-Zr (lower in r²SCAN than its usual form), hcp Zn and tetragonal In.", "Our list of phases has no other structure of this formula, so none was compared."], "structure": {"cell": {"a": 5.782, "b": 4.903, "c": 7.677, "beta": 105.71}, "sites": [["Zr", "2e", 0.1481, 0.25, 0.4919], ["Zr", "2e", 0.308, 0.25, 0.924], ["Zr", "2e", 0.7288, 0.25, 0.7385], ["Zn", "2e", 0.9475, 0.25, 0.1171], ["In", "2e", 0.5948, 0.25, 0.3144]], "relaxed_in": "r²SCAN", "before_relaxation": {"source": "a calculated one from the Alexandria database", "space_group": "P2_1/m", "cell": {"a": 5.727, "b": 4.951, "c": 7.85, "beta": 107.83}, "sites": [["Zr", "2e", 0.1596, 0.25, 0.487], ["Zr", "2e", 0.3091, 0.25, 0.9103], ["Zr", "2e", 0.7318, 0.25, 0.7357], ["Zn", "2e", 0.955, 0.25, 0.1106], ["In", "2e", 0.5936, 0.25, 0.3084]]}}, "values": {"formation_energy_eV_per_atom": -0.27, "energy_above_hull_meV_per_atom": 70, "cohesive_energy_eV_per_atom": 4.46, "band_gap_eV": 0.0, "states_at_fermi_level_per_eV_per_atom": 0.57, "unenhanced_sommerfeld_coefficient_mJ_per_K2_per_mol_of_atoms": 1.34, "density_g_per_cm3": 7.19, "volume_Å3_per_atom": 20.95, "magnetic_order": "none", "dimensions_of_bonding": 3, "is_polar": false, "nearest_neighbours_Å": {"Zr–Zn": 2.8, "Zn–In": 2.85}, "neighbours": {"Zr1": "1 Zn at 2.80 Å, 7 Zr at 3.01 to 3.46 Å and 4 In (2 at 3.04, 1 at 3.12 and 1 at 3.23 Å) [anticuboctahedron]", "Zr2": "3 Zn (2 at 2.84 and 1 at 2.87 Å), 3 In (1 at 3.01 and 2 at 3.20 Å) and 7 Zr at 3.13 to 3.62 Å [1 more Zn at 3.59 Å]", "Zr3": "3 Zn (1 at 2.84 and 2 at 3.10 Å), 3 In (2 at 3.04 and 1 at 3.14 Å) and 8 Zr at 3.13 to 3.62 Å", "Zn": "7 Zr at 2.80 to 3.10 Å, 1 In at 2.85 Å and 2 Zn at 3.19 Å", "In": "1 Zn at 2.85 Å and 10 Zr at 3.01 to 3.23 Å"}, "lowest_mixture_of_other_formulas": [{"formula": "Zr5ZnIn3", "space_group": "P6_3/mcm", "share_of_atoms": 0.36, "formation_energy_eV_per_atom": -0.392, "structure_is_by_analogy": true}, {"formula": "Zr3In", "space_group": "Pm-3m", "share_of_atoms": 0.32, "formation_energy_eV_per_atom": -0.298, "structure_is_from": "the Materials Project"}, {"formula": "ZrZn", "space_group": "Pm-3m", "share_of_atoms": 0.32, "formation_energy_eV_per_atom": -0.322, "structure_is_from": "the Materials Project"}], "energy_above_that_mixture_meV_per_atom": 70}, "notes_on_the_results": {"notes": ["No lower state came from starting with parallel or opposed spins. The first, coarse run had moments, which died in the relaxation."]}, "run_times": {"relaxation_and_ground_state": ["The learned potential PET-MAD, first guess at the structure, which DFT may not use (10 atoms): 11 s on 4 vCPUs (Intel Xeon).", "r²SCAN single point, 3 runs (10 atoms): from 13 s (210 k-points, light settings) to 17 s (40 k-points, spin-polarised) on 4 vCPUs (AMD EPYC), summing to 45 s.", "r²SCAN single point, 9 runs: from 11 s (10 atoms, 160 k-points, spin-polarised, light settings) to 31 s (20 atoms, 80 k-points, spin-polarised, light settings) on 16 vCPUs (AMD EPYC), summing to 2.9 min.", "r²SCAN relaxation, 2 runs (10 atoms, 200 k-points, spin-polarised, 14 steps): 49 to 74 s each on 16 vCPUs (AMD EPYC).", "r²SCAN single point with band energies (10 atoms, 224 k-points, bands at 311 k-points): 16 s on 16 vCPUs (AMD EPYC).", "Together these used 87 vCPU-minutes."]}}